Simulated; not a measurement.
{"formula": "NaBaFe2F9", "space_group": "P2_1/c", "property": "effective masses", "method": {"name": "r²SCAN+U without spin–orbit coupling or phonons, as the bare bands' conductivity masses, averaged over each edge's carriers at 300 K", "program": "The DFT code and BoltzTraP2 26.3.1"}, "notes": ["A carrier's mass is the harmonic mean over directions.", "The distance to the next band is the least at one k-point, among the states within 0.1 eV of the edge.", "The moments are held in their order, which a real crystal may have lost at 300 K. Another order, even of nearly the same energy, can halve or double a heavy mass.", "Values are capped at 50 mₑ. A heavier mass is only rough, and the interpolation's noise can make it far too light.", "These masses can depend strongly on the U, and with the same U two codes differed by a quarter in one of our tests. Real carriers in such a crystal may hop as small polarons, which are left out.", "Coordinates of k are in the reciprocal axes of the conventional cell.", "The remaining notes are on the crystal's structure and ground state.", "In our tests on five chlorides and bromides, the gap in r²SCAN with a U was up to 1.5 eV too narrow. We have tested no fluoride, whose gap may be several eV too narrow.", "r²SCAN+U can choose the wrong magnetic order, or give one to a crystal that really has none."], "caution": "Some of these results are doubtful; see the notes after them.", "structure": {"cell": {"a": 5.458, "b": 17.478, "c": 8.951, "beta": 125.17}, "sites": [["Na", "4e", 0.0302, 0.0383, 0.2946], ["Ba", "4e", 0.1559, 0.7138, 0.9358], ["Fe", "4e", 0.3132, 0.1236, 0.0915], ["Fe", "4e", 0.49, 0.5811, 0.7329], ["F", "4e", 0.0867, 0.5764, 0.4984], ["F", "4e", 0.1123, 0.0825, 0.5525], ["F", "4e", 0.1147, 0.208, 0.9322], ["F", "4e", 0.2859, 0.1644, 0.2783], ["F", "4e", 0.2988, 0.6652, 0.2988], ["F", "4e", 0.3249, 0.0683, 0.9042], ["F", "4e", 0.3118, 0.5792, 0.8609], ["F", "4e", 0.4915, 0.1889, 0.7805], ["F", "4e", 0.4979, 0.0314, 0.2414]], "relaxed_in": "r²SCAN+U (U = 2.5 eV on Fe)", "starting_structure": "a measured one from the Crystallography Open Database"}, "values": {"electron_mass_mₑ": "over 50", "electron_masses_by_direction_mₑ": {"along a": "over 50", "normal to the ab plane": "over 50", "along b": "over 50"}, "electron_density_of_states_mass_mₑ": 38, "effective_density_of_conduction_states_at_300_K_per_cm3": 5.9e+21, "conduction_bottom_at": "zone-boundary point k = (0, 0.5, 0)", "distance_to_the_next_conduction_band_of_its_spin_eV": 0.01, "hole_mass_mₑ": 15, "hole_masses_by_direction_mₑ": {"at 9° from a": 6.0, "at 9° from the normal to the ab plane": 33, "along b": "over 50"}, "hole_density_of_states_mass_mₑ": 9.2, "effective_density_of_valence_states_at_300_K_per_cm3": 7.1e+20, "valence_top_at": "zone-boundary point k = (0, 0.5, 0.5)", "distance_to_the_next_valence_band_of_its_spin_eV": 0.01}, "ground_state": {"method": "r²SCAN+U", "program": "dft", "energy_above_hull_meV_per_atom": 0, "magnetic_order": "antiferromagnetic"}, "notes_on_the_results": {"notes": ["The conduction band comes within 0.02 eV of its bottom at the zone-boundary point k = (0, 0.5, 0.5) too.", "Electrons, whose edge lies at the zone-boundary point k = (0, 0.5, 0): 160 mₑ along a, 1900 normal to the ab plane and over 100000 along b, with a harmonic mean of 450. Their band comes within 0.02 eV of that edge at the zone-boundary point k = (0, 0.5, 0.5), where the gap counts as direct. Their density-of-states mass, with all bands and valleys, is 38.0 mₑ. At the edge's own wavevector, the next band of its spin lies 0.01 eV higher. Among the states within 0.1 eV of the edge, that vertical distance is no smaller.", "Holes, whose edge lies at the zone-boundary point k = (0, 0.5, 0.5): 5.95 mₑ at 9° from a, 33.2 at 9° from the normal to the ab plane and 1400 along b, with a harmonic mean of 15.1. Their density-of-states mass, with all bands and valleys, is 9.24 mₑ. At the edge's own wavevector, the next band of its spin lies 0.04 eV lower. Among the states within 0.1 eV of the edge, that vertical distance falls to about 0.01 eV.", "A check of the slopes at some points suggests that the interpolation makes the electrons about 8% too heavy."], "on_the_method": {"known_error": "We have no test on magnets or on bands as narrow as its electrons' and holes', whose masses depend strongly on the functional and the U, and whose real carriers often hop as small polarons."}}, "run_times": {"this_property": ["r²SCAN+U single point with band energies, 7 runs (52 atoms, 72 k-points, spin-polarised): from 62 s (bands at 1 k-point) to 4.8 min (bands at 160 k-points) on 16 vCPUs (AMD EPYC), summing to 21 min.", "BoltzTraP2, band interpolation and Boltzmann transport (52 atoms, 40 bands, 75 irreducible k-points): 6 s on 4 vCPUs (AMD EPYC).", "Together these used 5.5 vCPU-hours."]}}